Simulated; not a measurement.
{"formula": "V2IBr3", "space_group": "C2/m", "property": "a calculation that gave no result", "of": {"calculation": "magnetocrystalline anisotropy", "settings": {"functional": "r2SCAN", "self-consistent": false}}, "method": {"name": "magnetocrystalline anisotropy, for the crystal as relaxed in r²SCAN+U+rVV10 (U = 1 eV on V)", "program": "dft"}, "notes": ["The remaining notes are on the crystal's structure and ground state.", "In our tests on five chlorides and bromides, the gap in r²SCAN with a U was up to 1.5 eV too narrow.", "r²SCAN+U+rVV10 can choose the wrong magnetic order, or give one to a crystal that really has none."], "structure": {"cell": {"a": 16.692, "b": 3.892, "c": 13.172, "beta": 128.52}, "sites": [["V", "4i", 0.248, 0, 0.1227], ["V", "4i", 0.2507, 0, 0.6225], ["I", "4i", 0.1173, 0, 0.1906], ["Br", "4i", 0.1398, 0, 0.7053], ["Br", "4i", 0.3644, 0, 0.544], ["Br", "4i", 0.3632, 0, 0.0497]], "relaxed_in": "r²SCAN+U+rVV10 (U = 1 eV on V)", "starting_structure": "a guess, made by putting other elements into another crystal's structure, and relaxing or resizing it with learned potentials"}, "ground_state": {"method": "r²SCAN+U+rVV10", "program": "dft", "energy_above_hull_meV_per_atom": 14, "magnetic_order": "antiferromagnetic"}, "notes_on_the_results": {"notes": ["The anisotropy is not settled, since the spins' response to spin–orbit coupling comes out unstable. An unstable response may be the method's fault, or the calculated collinear order may be no minimum."]}, "run_times": {"this_calculation": ["r²SCAN single point with force-theorem magnetic anisotropy, stopped by an error, 3 runs (12 atoms, 36 k-points, spin-polarised): 36 to 87 s each on 16 vCPUs, summing to 3.4 min."]}}